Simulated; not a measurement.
{"material": "amorphous Sn₄₀Zn₂₈In₂₇Ge₅ oxide", "family": "amorphous oxide semiconductors", "design": {"base": "Sn", "second": "In", "second_percent": 27, "third": "Zn", "third_percent": 28, "fourth": "Ge", "fourth_percent": 5}, "nominal_atomic_percent": {"Ge": 1.93, "In": 10.44, "O": 61.32, "Sn": 15.47, "Zn": 10.83}, "method": "One cell of this glass, which learned potentials quenched from the melt and DFT then relaxed. One cell's values scatter about the glass's. Springs kept the hot anions from pairing. So fast a quench leaves more disorder than a real glass has, and the composition may really crystallise or unmix. VASP then calculated the cells in r²SCAN+rVV10 at one k-point, without spin. A cell counts as relaxed if no force is over 0.15 eV/Å. A learned potential proposes how the ions follow a strain or a field, and directions in which it slides are pinned. That can leave one cell's modulus a fifth too high. The moduli are Voigt's averages, an upper bound. Neighbours are counted within 1.32 times the cation's usual distance to its three nearest anions, and their means are over the cations. The mean bond length averages each kind of bond's median. The formation energy is from the elements' crystals and molecules, whose runs had their own cutoff and k-meshes, with no correction. The electrons' responses are plain r²SCAN's. ε∞ is from our DFT code, by perturbation theory on a 3×3×3 mesh, with the cells as VASP had relaxed them. The ions' part of κ is VASP's, with Born charges from a finite field at one k-point. The spectrum is VASP's, of independent electrons on a 3×3×3 mesh, with the empty bands raised by HSE06's shift. Tauc's line is fitted where α is 30,000 to 200,000 per cm, and no gap is given where it ends well below the cells' lowest transitions. The index is at 633 nm, from our DFT code's ε∞, with that spectrum's dispersion.", "check_against_measurements": {"summary": "Against measurements on dense films and bulk glasses of oxides and oxynitrides, this method's mean error, and its root-mean-square error in a change, were: density 1% low and 5% (45 cases); Young's modulus 18% low and 21% (29 cases); index 1% high and 3% (34 cases); dielectric constant κ 3% low and 37% (76 cases); Tauc gap 13% low and 23% (31 cases, and 1 with no value). Over amorphous materials of all sorts, they were 1% high and 2% for 50 bond lengths, and 1% high and 13% for 53 coordination numbers. No formation energy or thermal conductivity was compared. Those cases had ε∞ from VASP's finite field at one k-point, so the index and κ with our DFT code's ε∞ haven't been compared with measurements.", "properties": {"density": {"bar": "met", "least_change_taken_as_resolved": "12%"}, "Young's modulus": {"bar": "missed, with an error in a change of 21% (23% among films), against a bar of 11% and 64% for predicting no change", "least_change_taken_as_resolved": "26%"}, "refractive index": {"bar": "missed, with an error in a change of 4.1% among films, against a bar of 3.5% and 19% for predicting no change", "least_change_taken_as_resolved": "7%"}, "dielectric constant κ": {"bar": "missed, with an error in a change of 37% (45% among films), against a bar of 15% and 90% for predicting no change", "least_change_taken_as_resolved": "57%"}, "mean bond length": {"bar": "missed, with an error in a change of 2.7% among films, against a bar of 2% and 22% for predicting no change", "least_change_taken_as_resolved": "4%"}, "mean coordination number": {"bar": "missed, with an error in a change of 13% (15% among films), against a bar of 10% and 69% for predicting no change", "least_change_taken_as_resolved": "17%"}}}, "atoms_in_the_cell": {"Ge": 2, "In": 10, "O": 59, "Sn": 15, "Zn": 10}, "density_g_per_cm3": 6.489, "youngs_modulus_gpa": 127.357, "mean_coordination": 5.568, "mean_bond_length_angstrom": 2.079, "formation_energy_ev_per_atom": -1.748, "static_dielectric_constant": 15.259, "refractive_index": 2.131, "bulk_modulus_gpa": 127.781, "shear_modulus_gpa": 47.739, "electronic_dielectric_constant": 4.315, "hse06_gap_between_levels_at_gamma_ev": 2.468, "failures": [], "structure_from_the_learned_potential": {"cubic_cell_side_angstrom": 10.622, "positions_angstrom": {"Ge": [[10.539, 4.022, 6.572], [8.698, 2.635, 8.413]], "In": [[4.808, 9.051, 0.684], [4.486, 0.556, 8.318], [3.192, 3.601, 7.099], [1.662, 8.868, 0.287], [7.88, 9.98, 2.63], [10.22, 8.892, 7.068], [5.437, 3.777, 10.554], [5.683, 6.677, 2.575], [0.333, 9.369, 3.857], [9.108, 1.407, 5.285]], "O": [[7.468, 3.662, 9.208], [0.521, 10.149, 8.624], [2.276, 10.419, 4.01], [4.89, 2.433, 7.42], [4.265, 6.07, 4.205], [9.846, 0.543, 3.24], [5.004, 0.897, 4.798], [9.195, 8.367, 2.765], [3.191, 10.274, 0.274], [4.959, 1.743, 10.138], [4.502, 8.447, 5.336], [6.44, 7.803, 0.989], [1.169, 8.03, 2.236], [1.278, 4.273, 7.748], [0.94, 4.992, 5.422], [3.412, 4.338, 9.491], [0.348, 0.053, 0.719], [7.028, 7.722, 6.083], [1.352, 2.5, 3.442], [2.116, 5.228, 2.81], [3.295, 7.696, 10.191], [5.998, 0.156, 1.808], [0.874, 5.49, 10.229], [6.097, 4.863, 6.447], [8.197, 10.196, 0.624], [9.324, 4.831, 7.612], [10.316, 8.128, 10.382], [6.657, 8.494, 3.628], [8.626, 9.381, 8.256], [7.744, 10.594, 4.677], [9.769, 3.337, 2.157], [5.753, 5.582, 9.6], [3.975, 2.21, 2.508], [0.504, 7.199, 7.799], [7.981, 6.902, 8.675], [5.143, 4.809, 1.739], [2.91, 10.318, 7.253], [7.033, 2.771, 4.076], [7.755, 2.332, 6.77], [9.694, 3.446, 4.979], [7.057, 2.645, 1.042], [6.032, 10.209, 7.084], [8.895, 5.762, 0.346], [1.819, 7.843, 5.0], [1.715, 2.597, 0.792], [4.111, 3.399, 4.956], [10.195, 2.273, 7.261], [0.081, 10.612, 5.925], [9.663, 5.766, 3.284], [5.155, 7.489, 7.908], [9.99, 3.008, 9.766], [3.44, 5.831, 7.051], [7.097, 5.816, 3.903], [2.06, 2.15, 5.982], [2.31, 2.007, 8.738], [9.822, 8.102, 5.249], [5.88, 9.876, 9.582], [4.036, 8.004, 2.329], [8.306, 1.093, 9.251]], "Sn": [[3.932, 6.258, 9.057], [9.611, 10.113, 9.908], [9.992, 6.303, 9.213], [1.292, 0.933, 7.383], [6.816, 8.613, 8.056], [0.461, 4.345, 3.549], [3.077, 1.633, 4.285], [2.637, 7.1, 3.329], [0.283, 1.669, 1.904], [5.989, 9.757, 5.142], [6.775, 0.88, 0.012], [1.379, 3.618, 9.718], [5.158, 6.609, 5.971], [5.981, 2.844, 5.799], [8.296, 7.328, 4.326]], "Zn": [[2.89, 9.408, 5.593], [8.707, 3.776, 0.483], [7.213, 5.169, 7.98], [8.199, 4.235, 3.589], [1.64, 6.486, 6.433], [9.998, 6.97, 1.62], [5.91, 1.931, 2.736], [3.318, 1.471, 0.784], [7.209, 6.578, 10.484], [3.906, 4.239, 3.106]]}}, "structure_relaxed_by_dft": {"cubic_cell_side_angstrom": 10.614, "positions_angstrom": {"Ge": [[10.54, 4.006, 6.564], [8.696, 2.647, 8.401]], "In": [[4.799, 9.058, 0.694], [4.476, 0.552, 8.319], [3.198, 3.602, 7.088], [1.653, 8.87, 0.278], [7.863, 9.955, 2.625], [10.216, 8.882, 7.067], [5.445, 3.779, 10.537], [5.68, 6.667, 2.575], [0.326, 9.358, 3.857], [9.098, 1.396, 5.271]], "O": [[7.451, 3.667, 9.205], [0.523, 10.142, 8.623], [2.272, 10.411, 3.98], [4.886, 2.417, 7.412], [4.26, 6.067, 4.2], [9.827, 0.547, 3.239], [4.992, 0.892, 4.79], [9.184, 8.359, 2.775], [3.18, 10.276, 0.275], [4.955, 1.747, 10.127], [4.49, 8.44, 5.336], [6.439, 7.812, 0.999], [1.162, 8.029, 2.226], [1.284, 4.267, 7.746], [0.965, 4.972, 5.415], [3.416, 4.337, 9.487], [0.341, 0.061, 0.715], [7.024, 7.689, 6.085], [1.349, 2.494, 3.442], [2.114, 5.22, 2.793], [3.286, 7.706, 10.178], [5.983, 0.149, 1.809], [0.884, 5.497, 10.228], [6.093, 4.857, 6.447], [8.189, 10.183, 0.627], [9.316, 4.81, 7.609], [10.299, 8.129, 10.365], [6.641, 8.473, 3.631], [8.613, 9.393, 8.238], [7.746, 10.559, 4.683], [9.747, 3.334, 2.163], [5.75, 5.591, 9.593], [3.973, 2.216, 2.501], [0.506, 7.187, 7.796], [7.988, 6.908, 8.674], [5.136, 4.81, 1.724], [2.904, 10.301, 7.259], [7.034, 2.749, 4.081], [7.752, 2.325, 6.767], [9.689, 3.437, 4.974], [7.056, 2.637, 1.05], [6.023, 10.199, 7.074], [8.89, 5.761, 0.353], [1.807, 7.839, 4.991], [1.705, 2.603, 0.798], [4.113, 3.398, 4.954], [10.195, 2.256, 7.256], [0.087, 10.595, 5.912], [9.674, 5.773, 3.288], [5.144, 7.491, 7.903], [9.99, 3.018, 9.756], [3.443, 5.827, 7.044], [7.102, 5.791, 3.885], [2.068, 2.14, 5.98], [2.312, 2.002, 8.737], [9.811, 8.076, 5.26], [5.876, 9.864, 9.576], [4.028, 7.994, 2.32], [8.307, 1.108, 9.26]], "Sn": [[3.927, 6.261, 9.055], [9.596, 10.11, 9.897], [9.988, 6.303, 9.214], [1.29, 0.929, 7.381], [6.809, 8.607, 8.048], [0.462, 4.341, 3.544], [3.076, 1.631, 4.275], [2.628, 7.094, 3.32], [0.275, 1.67, 1.907], [5.972, 9.752, 5.13], [6.766, 0.879, 0.014], [1.39, 3.623, 9.715], [5.149, 6.604, 5.969], [5.984, 2.849, 5.801], [8.29, 7.309, 4.327]], "Zn": [[2.879, 9.409, 5.586], [8.694, 3.78, 0.475], [7.213, 5.185, 7.975], [8.198, 4.209, 3.567], [1.644, 6.479, 6.429], [9.995, 6.973, 1.617], [5.908, 1.937, 2.73], [3.311, 1.483, 0.774], [7.207, 6.585, 10.483], [3.898, 4.234, 3.095]]}}, "run_times": ["r²SCAN response to a field in our DFT code, 4 runs (96 to 98 atoms): 27 to 30 s each on one H100."]}